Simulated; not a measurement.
{"formula": "Am3AsSe2", "space_group": "Immm", "property": "relaxed structure and formation energy", "method": {"name": "r²SCAN+rVV10", "program": "dft", "known_error": "On compounds of Pa to Cm in our tests, with or without rVV10, it missed over 50 measured formation enthalpies by 0.07 to 0.08 eV per atom and 147 volumes by 2.2% on average."}, "notes": ["DFT took every step of the relaxation. No distortion of lower symmetry was looked for, except any that an order of spins or orbitals brings, so the crystal may be unstable against one.", "The values with spin–orbit coupling rest on a further run, with no atom moved and the spins started along c. All the others leave it out. With Pa to Cm we haven't tested the coupling's effect on the formation energy against measurement, and it can differ much between functionals and between programs.", "The hull is built from a list of measured and predicted phases of these elements, in the same method. Most of those were relaxed by a learned potential and then loosely by DFT, which in a few left the potential's cell as it was.", "In our tests the cohesive energies of Th to Cm missed by up to 1 eV per atom.", "The density takes Am's mass number as 243.", "The states at the Fermi level are averaged over about 0.1 eV.", "A label such as Am1 counts that element's sites, in the structure's order.", "Our list of phases has no other structure of this formula, so none was compared.", "Nearly all the compounds of Am from which the hull is built are copies of like elements' compounds, so a missing competing phase is likelier than usual.", "A partly filled 5f shell has several states in r²SCAN, and a calculation can end in one that is up to 0.1 eV per atom above the lowest, with another gap and another ranking of the magnetic orders. In our tests, r²SCAN's volumes for metals with moments on americium ran from 4 to 15% too large. In our tests against measurement, r²SCAN bound trivalent americium too weakly, by about 0.8 eV for each Am atom, and tetravalent by 0.4. So it can make americium divalent where it really isn't.", "The moments on americium are the spins alone, without the orbital moment. In trivalent americium, the usual kind, the orbital moment cancels the spin, so americium may really have no moment.", "Americium has no stable isotope, so this crystal is radioactive.", "DFT can miss strong correlation in the 5f bands of americium, so the real states at the Fermi level may be quite different.", "r²SCAN+rVV10 can give a metal moments that are too large, or that the real one lacks, and can choose the wrong order."], "caution": "Some of these results are doubtful; see the notes after them.", "values": {"formation_energy_eV_per_atom": -1.894, "energy_above_hull_meV_per_atom": 0, "cohesive_energy_eV_per_atom": 4.62, "band_gap_eV": 0.0, "states_at_fermi_level_per_eV_per_atom": 0.64, "unenhanced_sommerfeld_coefficient_mJ_per_K2_per_mol_of_atoms": 1.51, "density_g_per_cm3": 10.0, "volume_Å3_per_atom": 26.64, "magnetic_order": "ferromagnetic", "kind_of_order_is_decided_in_this_method": true, "net_moment_μB_per_formula_unit": 20.0, "formation_energy_with_spin_orbit_eV_per_atom": -1.888, "band_gap_with_spin_orbit_eV": 0.0, "states_at_fermi_level_with_spin_orbit_per_eV_per_atom": 1.52, "dimensions_of_bonding": 3, "is_polar": false, "nearest_neighbours_Å": {"Am–As": 2.96, "Am–Se": 2.98}, "neighbours": {"Am1": "2 As at 2.98 Å and 4 Se at 3.00 Å [AmAs₂Se₄ octahedron]", "Am2": "2 As at 2.96 Å and 4 Se (2 at 2.98 and 2 at 3.00 Å) [AmAs₂Se₄ octahedron]", "As": "6 Am (4 at 2.96 and 2 at 2.98 Å)", "Se": "6 Am (2 at 2.98 and 4 at 3.00 Å)"}, "lowest_mixture_of_other_formulas": [{"formula": "Am4AsSe3", "space_group": "I4/mmm", "share_of_atoms": 0.667, "formation_energy_eV_per_atom": -1.954, "structure_is_by_analogy": true}, {"formula": "Am2AsSe", "space_group": "I4_1/amd", "share_of_atoms": 0.333, "formation_energy_eV_per_atom": -1.766, "structure_is_by_analogy": true}], "energy_above_that_mixture_meV_per_atom": -3}, "structure": {"cell": {"a": 4.224, "b": 5.968, "c": 12.682}, "sites": [["Am", "2a", 0, 0, 0], ["Am", "4i", 0, 0, 0.3365], ["As", "2d", 0.5, 0, 0.5], ["Se", "4j", 0.5, 0, 0.1681]], "relaxed_in": "r²SCAN+rVV10", "before_relaxation": {"source": "a guess, made by putting other elements into another crystal's structure, with its cell estimated from like compounds, by learned potentials and a fit to DFT's volumes", "space_group": "Immm", "cell": {"a": 4.23, "b": 5.986, "c": 12.809}, "sites": [["Am", "2a", 0, 0, 0], ["Am", "4i", 0, 0, 0.3399], ["As", "2d", 0.5, 0, 0.5], ["Se", "4j", 0.5, 0, 0.168]]}}, "notes_on_the_results": {"notes": ["Through its 2 As and 4 Se, each Am shares edges with 12 Am, and corners with 6 Am (Am–As/Se–Am 178 to 180°).", "The formation energy is relative to double hcp Am (antiferromagnetic in r²SCAN+rVV10, unlike the real metal), grey As and trigonal Se.", "The relaxed crystal is itself among the listed phases, one built by analogy with a form of Nd₃AsSe₂.", "Spin–orbit coupling's change in the states at the Fermi level is so large that it may come from a sharp peak in the density of states, and is then unreliable."]}, "run_times": {"relaxation_and_ground_state": ["r²SCAN+rVV10 single point, 7 runs (6 atoms, spin-polarised): from 46 s (60 k-points) to 81 s (288 k-points, light settings) on 4 vCPUs (Intel Xeon), summing to 7.0 min.", "r²SCAN+rVV10 single point, 11 runs (spin-polarised): from 12 s (12 atoms, 120 k-points, light settings) to 57 s (12 atoms, 288 k-points) on 16 vCPUs, summing to 5.8 min.", "r²SCAN+rVV10 relaxation, 2 runs (spin-polarised): 66 s (6 atoms, 240 k-points, 5 steps) and 1.9 min (12 atoms, 135 k-points, 4 steps) on 16 vCPUs.", "r²SCAN+rVV10 single point with band energies, 2 runs (6 atoms, 540 k-points, spin-polarised): 17 s (bands at 25 k-points) and 55 s (bands at 235 k-points) on 16 vCPUs.", "r²SCAN+rVV10 single point with density of states (6 atoms, 135 k-points, 1,080-point k-mesh for the density of states, spin-polarised): 25 s on 16 vCPUs (Intel Xeon).", "r²SCAN+rVV10+SOC single point with density of states (6 atoms, 135 k-points, 1,080-point k-mesh for the density of states): 87 s on 16 vCPUs (AMD EPYC).", "Together these used 3.6 vCPU-hours."]}}